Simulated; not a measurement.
{"formula": "CoPdPt2O6", "space_group": "Cmmm", "property": "lattice thermal conductivity", "of": {"temperature_K": 600}, "method": {"name": "the phonons' Boltzmann equation with three-phonon, four-phonon and isotope scattering but none by spins, and wave-like tunnelling between branches, on forces from r²SCAN+U", "program": "The DFT code, phono3py 4.13 and FourPhonon 1.3, with our own scripts for the force constants", "known_error": "In our test of r²SCAN near 300 K on 44 crystals that are bonded in three dimensions, it lay typically 13% above single crystals' measured values and 50% above polycrystals', and one in ten was off by a factor of 2. None of those was a metal or a magnet, or held hydrogen."}, "notes": ["The conductivity is a mean over directions, for the perfect lattice as it is at 0 K, whether or not that survives to this temperature.", "The force constants were fitted to the forces in 64 randomly displaced supercells, with Born charges found by perturbation theory with PBEsol+U, on the crystal as relaxed in that, with a U of 3.32 eV on Co.", "The forces are those of the antiferromagnetic state that was calculated, at 0 K. Heat that the spins carry is left out, and so is their scattering of phonons. That scattering would lower the lattice's part, above all where the spins are disordered. In our test at 300 K, MnF₂, MnO and MnTe, and NiO and Fe₂O₃ with a U, came out at 0.7 to 1.4 times their measured conductivities, but Cr₂O₃ at 3.4 times.", "The strongest bonds set the cubic forces' share, which says little of a loosely held atom.", "The carriers' medians are weighted by the heat that each mode carries, and that of the free path needn't be the product of the other two. These medians follow whichever modes still carry the heat, so more scattering can raise them.", "Branches are counted from the lowest at each wavevector.", "The phonons' mesh has 910 wavevectors, and a listed mode's share of the heat is that of all its equivalent wavevectors together. The modes nearest Γ also stand for the longer waves that the mesh misses, so their shares, and those of the lowest frequencies, depend on the mesh.", "Tunnelling between branches is in the conductivity, and is left out of the shares of the heat and of the medians.", "The crystal is taken as perfectly ordered, and any mixing of its elements on one kind of site, as in a solid solution, would usually lower the conductivity, and greatly if their masses differ widely.", "An element's sites are numbered in the order in which the structure lists them.", "The heat capacity and the diffusivity too are the vibrations' alone.", "Wavevectors q are in the reciprocal axes of the conventional cell. After ≡ comes the shortest equivalent one.", "The values leave out spin–orbit coupling.", "The remaining notes are on the crystal's structure and ground state.", "In our tests on oxides, the gap in r²SCAN with a U missed measured ones by 0.5 eV on average, and was about as often too wide as too narrow.", "r²SCAN+U can choose the wrong magnetic order, or give one to a crystal that really has none."], "structure": {"cell": {"a": 7.051, "b": 9.942, "c": 3.17}, "sites": [["Co", "2a", 0, 0, 0], ["Pd", "2b", 0.5, 0, 0], ["Pt", "4f", 0.25, 0.25, 0.5], ["O", "4j", 0, 0.1483, 0.5], ["O", "8p", 0.2131, 0.3721, 0]], "relaxed_in": "r²SCAN+U (U = 2.3 eV on Co)", "starting_structure": "a calculated one from the Open Quantum Materials Database"}, "values": {"conductivity_W_per_m_K": 11, "conductivity_by_axis_W_per_m_K": {"a": 9.8, "b": 8.5, "c": 16}, "isotopically_pure_conductivity_W_per_m_K": 12, "conductivity_in_100_nm_grains_W_per_m_K": 7.3, "conductivity_by_axis_within_one_100_nm_grain_W_per_m_K": {"a": 5.9, "b": 5.5, "c": 10}, "frequency_below_which_heat_is_carried_in_100_nm_grains_cm-1": {"50%": 123, "90%": 389}, "percent_of_heat_by_the_lowest_three_branches_in_100_nm_grains": 52, "lattice_thermal_diffusivity_mm2_per_s": 3.4, "isochoric_heat_capacity_MJ_per_m3_K": 3.4, "heat_carriers": {"median_free_path_nm": 31, "median_speed_km_per_s": 3.0, "median_lifetime_ps": 9.5, "percent_of_heat_capacity_that_carries_half_the_heat": 1.2}, "frequency_below_which_heat_is_carried_cm-1": {"50%": 74, "90%": 244}, "percent_of_heat_by_frequency_cm-1": {"0 to 50": 34, "50 to 100": 26, "100 to 150": 17, "150 to 200": 10, "200 to 250": 3, "250 to 300": 1, "300 to 350": 1, "350 to 400": 1, "400 to 450": 1, "450 to 500": 1, "over 500": 4}, "percent_of_heat_by_branch": {"1": 19, "2": 29, "3": 19, "4": 6, "5": 4, "6": 4, "7 to 30": 20}, "modes_that_carry_the_most_heat": [{"branch": 3, "at": "q = (0, 0, 1/13)", "equivalent_wavevectors": 2, "frequency_cm-1": 49, "speed_km_per_s": 6.0, "lifetime_ps": 80, "percent_of_heat": 4.6}, {"branch": 2, "at": "q = (0, 0, 1/13)", "equivalent_wavevectors": 2, "frequency_cm-1": 22, "speed_km_per_s": 2.8, "lifetime_ps": 330, "percent_of_heat": 4.0}, {"branch": 1, "at": "q = (1/7, 0, 0)", "equivalent_wavevectors": 2, "frequency_cm-1": 19, "speed_km_per_s": 2.8, "lifetime_ps": 390, "percent_of_heat": 3.7}, {"branch": 2, "at": "q = (1/7, 1/5, 0)", "equivalent_wavevectors": 4, "frequency_cm-1": 31, "speed_km_per_s": 3.3, "lifetime_ps": 110, "percent_of_heat": 2.6}, {"branch": 3, "at": "q = (0, 1/5, 0)", "equivalent_wavevectors": 2, "frequency_cm-1": 41, "speed_km_per_s": 6.0, "lifetime_ps": 53, "percent_of_heat": 2.3}, {"branch": 2, "at": "q = (0, 1/5, 1/13)", "equivalent_wavevectors": 4, "frequency_cm-1": 34, "speed_km_per_s": 3.5, "lifetime_ps": 75, "percent_of_heat": 2.2}, {"branch": 3, "at": "q = (1/7, 1/5, 1/13)", "equivalent_wavevectors": 8, "frequency_cm-1": 69, "speed_km_per_s": 5.4, "lifetime_ps": 14, "percent_of_heat": 1.7}, {"branch": 1, "at": "q = (1/7, 1/5, 1/13)", "equivalent_wavevectors": 8, "frequency_cm-1": 37, "speed_km_per_s": 3.1, "lifetime_ps": 39, "percent_of_heat": 1.6}], "heat_capacity_weighted_anharmonic_linewidth_percent_of_frequency": 2.2, "cubic_forces_at_classical_thermal_displacements_percent_of_harmonic": 16, "four_phonon_percent_of_heat_carrying_phonons_scattering": 15, "tunnelling_percent_of_conductivity": 2}, "ground_state": {"method": "r²SCAN+U", "program": "dft", "energy_above_hull_meV_per_atom": 0, "magnetic_order": "antiferromagnetic"}, "notes_on_the_results": {"notes": ["The conductivity would be 28% higher without four-phonon scattering, and unchanged in the relaxation-time approximation.", "Our own correction for the longest sound waves, which phono3py's mesh samples poorly, gives 13% of the conductivity.", "The grains' walls are taken to scatter every phonon. The conductivity in grains includes 0.28 W/(m K) of tunnelling, which was calculated again with the walls' scattering added to the modes' widths. The values by axis within one grain include tunnelling.", "By the fitted force constants, the lowest optical mode at Γ is 107 cm⁻¹, moving the atoms mostly along a, with 81% of its kinetic energy on Co and 17% on Pt; and the lowest mode of the waves that double the cell, at the zone-boundary point q = (1, 0, 0) ≡ (0, 1, 0), is 50 cm⁻¹, moving the atoms mostly along c, with 83% of its kinetic energy on Pt and 17% on O (13% on O2). A mode can be low because its atoms are heavy, so these shares needn't show which atom is held most loosely.", "A separate calculation of its harmonic spectrum, by frozen waves, found no imaginary mode at its own wavevectors."]}, "run_times": {"this_property": ["Drawing of randomly displaced supercells: 3 s on 4 vCPUs (AMD EPYC).", "r²SCAN+U single point, 68 runs (spin-polarised): from 24 s (60 atoms, 12 k-points) to 2.4 min (100 atoms, 12 k-points) on 16 vCPUs, summing to 76 min.", "PBEsol+U single point, 5 runs (20 atoms, spin-polarised): from 8 s (3×3×3 k-mesh, light settings) to 33 s (192 k-points) on 4 vCPUs (AMD EPYC), summing to 86 s.", "PBEsol+U single point (20 atoms, 6×6×6 k-mesh, spin-polarised): 16 s on 16 vCPUs (AMD EPYC).", "PBEsol+U search for the lowest filling of the orbitals, 2 runs (20 atoms, 16 k-points, spin-polarised, light settings): 10 to 39 s each on 4 vCPUs (AMD EPYC).", "PBEsol+U relaxation (20 atoms, 75 k-points, spin-polarised, 5 steps): 14 s on 16 vCPUs (AMD EPYC).", "PBEsol+U single point with band energies, 2 runs (20 atoms, 192 k-points, spin-polarised): 13 s (bands at 18 k-points) and 21 s (bands at 103 k-points) on 16 vCPUs (AMD EPYC).", "PBEsol+U DFPT permittivity and Born charges with their ground state (20 atoms, 192 k-points, further k-points of its own for the field's response, spin-polarised): 2.7 min on 16 vCPUs (AMD EPYC).", "phono3py and FourPhonon, phonon Boltzmann transport with three-phonon scattering and randomly sampled four-phonon processes, after a fit of force constants to given forces (10 atoms, 910 three-phonon q-points): 3.4 min on 16 vCPUs (AMD EPYC).", "Together these used 22 vCPU-hours."]}}